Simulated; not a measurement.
{"formula": "Pb3I4Br2", "space_group": "R-3m", "property": "Bader charges", "method": {"name": "r²SCAN+rVV10, with Bader's analysis of the density", "program": "our DFT code", "known_error": "In our tests on over 100 crystals, our DFT code's and VASP's mean charges of an element differed by 0.01 e in the median, and by about 0.3 e at most, in perchlorates, where our DFT code's match a calculation with all the electrons."}, "notes": ["Sites are numbered by element in the order of the structure's list, and are given only where an element's atoms differ by 0.05 e or more.", "A Bader charge is not an oxidation state: in a salt it's usually smaller, and in an alloy it also counts how the atoms share the space.", "Our own script averages the atoms' charges, and gives any maximum of the density on a bond between two like atoms of a non-metal or metalloid to those atoms.", "The values leave out spin–orbit coupling.", "The remaining notes are on the crystal's structure and ground state.", "Without spin–orbit coupling, the gap in r²SCAN+rVV10 of a halide of Tl or Pb is typically about 10% too narrow.", "With spin–orbit coupling a gap in r²SCAN+rVV10 is usually too narrow, so it needn't be nearer the real one than the gap without."], "structure": {"cell": {"a": 4.515, "c": 60.989}, "sites": [["Pb", "3a", 0, 0, 0], ["Pb", "6c", 0, 0, 0.4414], ["I", "6c", 0, 0, 0.1938], ["I", "6c", 0, 0, 0.3021], ["Br", "6c", 0, 0, 0.0821]], "relaxed_in": "r²SCAN+rVV10", "starting_structure": "a calculated one, made by putting other elements into a structure from the Materials Project or the Crystallography Open Database and relaxing it with the learned potential PET-OMat"}, "values": {"mean_charges_e": {"Pb": 1.06, "I": -0.49, "Br": -0.61}, "charges_of_unlike_sites_e": {"Pb1": 0.99, "Pb2": 1.1}, "mean_basin_volumes_Å3": {"Pb": 26.4, "I": 49.2, "Br": 40.0}}, "ground_state": {"method": "r²SCAN+rVV10", "program": "our DFT code", "energy_above_hull_meV_per_atom": 16, "magnetic_order": "none"}, "run_times": {"this_property": ["Our DFT code, r²SCAN+rVV10 single point with Bader charges (9 atoms, 128 k-points): 30 s on 4 vCPUs (Intel Xeon)."]}}